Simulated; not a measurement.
{"material": "A monolayer of Sn₂SSe (Sn and S above, Sn and Se below), of SnS's type", "series": ["Monolayers of SnS's type, with X and S above, X and Se below: the element X changes", "Monolayers of SnS's type, with Sn and X above, Sn and Se below: the element X changes", "Monolayers of SnS's type, with Sn and S above, Sn and X below: the element X changes", "Monolayers of SnS's type, with X and S above, Sn and Se below: the element X changes", "Monolayers of SnS's type, with Sn and S above, X and Se below: the element X changes"], "method": "Plane-wave PAW DFT in VASP, with static nuclei and a dipole correction, for a free-standing layer. It's relaxed in r²SCAN+rVV10 at 500 eV and 10×10 k-points, and everything is relaxed again in each of r²SCAN, PBEsol and LDA. In PBEsol and LDA, in which some of its forms have small gaps, the energies of its path and forms are instead from single points on those structures, with 20×20 k-points. The polar form's lattice is relaxed. HSE06 gives single points on the r²SCAN+rVV10 structures, at 350 eV and 8×8 k-points. Levels are generalised Kohn–Sham ones, on the mesh and the lines of symmetry, or for HSE06 on its mesh and at the main method's edges and valleys. Spin–orbit coupling is left out unless it's named, and starts with spin were tried in r²SCAN+rVV10. The layer's type of structure is assumed, and it may never have been made in that form. The polar form is tested by shaking it and relaxing it again without symmetry, in one cell. A reversal is the same in every cell, on the polar form's lattice. Its path is a climbing-image elastic band without symmetry, by way of the lowest of several forms that lie midway between the polarities. Any other of those that lies under that band's top gets a band too, and the lowest top, to within 1%, is the barrier. It's tested for a lower way beside it, by its curvatures or, if it's a midway form, by a shake. HSE06's barrier is only the highest of its energies at the summits and wells of r²SCAN+rVV10's path, and not its own saddle's. Real layers switch by nuclei and moving walls, so the barrier gives no coercive field or Curie temperature. The FFT grids are set by hand, so that compared runs share them, and VASP warns wherever one is under its accurate size.", "definitions": "The layer has two puckered planes, in a rectangular cell of 4 atoms. Its polar shift is the metals' along x (armchair), against the chalcogens that they face across the layer. The polarisation is the dipole per area, from Berry phases on the straight way from no shift, and the effective charge is a metal's share of that dipole over the shift. The potential's step is the electrostatic potential in the vacuum above less that below, and so is positive where the dipole points up. An electron's vacuum level is that much higher below than above. The barrier is the top of the path over the polar form, with that form's lattice held. A free lattice could instead turn its polar axis by way of the form with the shift along the diagonal, which lies far lower.", "known_errors": ["Against measurements, r²SCAN+rVV10's mean absolute error, as a share of their mean, is 0.4% for lattice constants (16 values; 8% in changes between like cases, with 15 of 16 the right way; mark met); 21% for polar displacements in the types of NbOI₂ and CuInP₂S₆ (8 values, mostly too low; 33% in changes between like cases, with 5 of 5 the right way; mark missed); 5% for the metals' pairing in NbOI₂'s type (3 values, mostly too high; 16% in changes between like cases, with 3 of 3 the right way; mark met); and it's right on whether one cell is polar, antipolar or centred for 17 of 17 compounds (mark met). The marks are our own, and were set beforehand. Nearly all those measurements are of bulk crystals, and some at room temperature. They don't include the lattices of SnS, SnSe, GeS or GeSe, on which the methods differ far more.", "Polarisations and barriers weren't checked against measurements. In an early sample of these monolayers, r²SCAN+rVV10's barriers differ from the RPA's by 4.6% (4 cases, mostly above, and 8% at worst). A barrier depends steeply on the lattice. Repeats with other shakes and four times the search found no lower form, and moved the relaxed barriers by up to 0.2 meV a cell in SnS, GeSe and In₂Se₃, and 2.5 meV (0.9%) in CuInP₂S₆.", "In an early sample, Quantum ESPRESSO differs from VASP by 0.1% (2 cases, mostly below, and 0.8% at worst) in the polarisation, and 3.0% (2 cases, and 47% at worst) in the barrier. Each such percentage is the sum of the differences' sizes over the sum of the values'. A later case can differ by more than the sample's worst.", "Band edges and gaps weren't checked against measurements. These methods' gaps, HSE06's included, are usually under a free layer's quasiparticle gap."], "verdict": {"r²SCAN+rVV10": "The polar form is a local minimum.", "r²SCAN": "The polar form is a local minimum.", "PBEsol": "The polar form is a local minimum.", "LDA": "The polar form is a local minimum.", "methods_agree_on_whether_it_has_a_stable_polar_form": "yes"}, "form_relaxed_from_a_polar_start": {"r²SCAN+rVV10": {"lattice_A": [4.452, 4.062], "thickness_A": 2.95, "polar_shift_A": 0.42}, "r²SCAN": {"lattice_A": [4.587, 4.044], "thickness_A": 2.93, "polar_shift_A": 0.499}, "PBEsol": {"lattice_A": [4.225, 4.135], "thickness_A": 2.76, "polar_shift_A": 0.195}, "LDA": {"lattice_A": [4.177, 4.098], "thickness_A": 2.76, "polar_shift_A": 0.181}, "r²SCAN+rVV10_bonds_A": ["Sn: 1 S at 2.57, 2 Se at 2.80, 2 Se at 3.28", "Sn: 2 S at 2.69, 1 Se at 2.69, 2 S at 3.43"], "polarisation_pC_per_m": {"r²SCAN+rVV10": 333.0, "r²SCAN": 373.0, "PBEsol": 177.0, "LDA": 172.0, "HSE06": 331.0}, "effective_charge_e": {"r²SCAN+rVV10": 4.5, "r²SCAN": 4.3, "PBEsol": 4.9, "LDA": 5.1, "HSE06": 4.4}, "potential's_step_V": {"r²SCAN+rVV10": 0.006, "r²SCAN": 0.015, "PBEsol": 0.037, "LDA": 0.031, "HSE06": 0.017}, "gap_eV": {"r²SCAN+rVV10": 1.558, "r²SCAN": 1.637, "PBEsol": 0.905, "PBEsol with spin–orbit coupling": 0.814, "LDA": 0.868, "HSE06": 1.814}, "valence_and_conduction_edges_against_the_vacuum_above_eV": {"r²SCAN+rVV10": [-4.76, -3.203], "r²SCAN": [-4.848, -3.211], "PBEsol": [-4.274, -3.369], "PBEsol with spin–orbit coupling": [-4.251, -3.436], "LDA": [-4.406, -3.537], "HSE06": [-4.87, -3.055]}, "their_places": {"r²SCAN+rVV10": ["0.78 of the way from Γ to X", "0.85 of the way from Γ to Y"], "PBEsol with spin–orbit coupling": ["0.80 of the way from Γ to X", "0.84 of the way from Γ to Y"], "HSE06": ["0.78 of the way from Γ to X", "0.85 of the way from Γ to Y"]}}, "other_forms'_energies_on_that_lattice_meV_per_cell": {"with no polar shift": {"r²SCAN+rVV10": 139.88, "r²SCAN": 234.69, "PBEsol": 13.9, "LDA": 11.03, "HSE06": 130.19}, "with the shift turned along y": {"r²SCAN+rVV10": 117.92, "r²SCAN": 206.27, "PBEsol": 8.29, "LDA": 6.64}, "with the cell's two metals shifted opposite ways": {"r²SCAN+rVV10": "relaxes to the polar form", "r²SCAN": 93.56, "PBEsol": "relaxes to the polar form", "LDA": "relaxes to the polar form"}, "relaxed from a start with the two planes slid opposite ways, and the metals close together between the chalcogens": {"r²SCAN+rVV10": 258.72, "r²SCAN": 209.71, "PBEsol": 309.73, "LDA": 332.3}}, "other_forms'_energies_on_their_own_lattices_meV_per_cell": {"with no polar shift": {"r²SCAN+rVV10": 63.32, "r²SCAN": 86.88, "PBEsol": 9.39, "LDA": 7.63}, "with the shift along the diagonal": {"r²SCAN+rVV10": 29.51, "r²SCAN": 43.85, "PBEsol": 2.96, "LDA": 2.44}}, "reversal_with_the_lattice_held": {"barrier_meV_per_cell": {"r²SCAN+rVV10": 117.92, "r²SCAN": 193.12, "PBEsol": 8.27, "LDA": 6.62, "HSE06": 111.83}, "methods_agree_that_the_top_is_above_the_polar_form": "yes", "route": {"r²SCAN+rVV10": "By the form with the shift turned along y, which is its top to within 0.5 meV. A band started by way of the form with the cell's two metals shifted opposite ways, or of any lower one that a shake of it led to, has its top at 118.5 meV.", "r²SCAN": "Relaxed along its whole length. At its top the upper and lower metals' shifts are 0.04 and −0.23 Å along x, and their mean is 0.22 Å along y.", "PBEsol": "Relaxed along its whole length. At its top the shift is turned along y.", "LDA": "Relaxed along its whole length. At its top the shift is turned along y."}, "r²SCAN+rVV10_path": {"note": "The second half is the first one's image.", "distance_over_all_atoms_A": [0.0, 0.09, 0.23, 0.34, 0.46, 0.57], "energy_meV_per_cell": [0.0, 6.1, 45.0, 83.9, 109.2, 117.9], "polar_shift_A": [0.42, 0.38, 0.29, 0.2, 0.11, 0.0], "bonds_at_the_top_A": ["Sn: 1 S at 2.55, 2 Se at 2.93, 2 Se at 3.11", "Sn: 1 Se at 2.66, 2 S at 2.80, 2 S at 3.27"], "largest_force_left_at_the_top_eV_per_A": 0.002}}, "other_forms_in_larger_cells": {"search": "The learned potential PET-MAD relaxed 96 shaken starts in cells of 1×1, 2×1, 1×2, 3×1 and 2×2, on the polar form's lattice. r²SCAN+rVV10 then roughly relaxed its lowest other forms, which can lead back to one that is listed above.", "r²SCAN+rVV10": [{"cell": "2×2", "energy_over_the_polar_form_meV_per_cell": 27.0, "space_group_within_0.1_A": "P1", "size_of_its_step_V": 0.01, "thickness_A": 2.95}, {"cell": "2×2", "energy_over_the_polar_form_meV_per_cell": 27.0, "space_group_within_0.1_A": "P1", "size_of_its_step_V": 0.01, "thickness_A": 2.94}]}, "r²SCAN+rVV10_structure_relaxed_from_a_polar_start": {"cell_A": [[4.452, 0.0, 0.0], [0.0, 4.0615, 0.0], [0.0, 0.0, 17.0]], "fractional_positions": {"Sn": "0.1116 0.0000 0.5867; 0.5737 0.5000 0.4133", "S": "0.4963 0.5000 0.5633", "Se": "0.0002 0.0000 0.4310"}}, "run_times": ["r²SCAN+rVV10 relaxation in VASP, 10 runs (4 atoms): 127 to 1,360 s each on 8 vCPUs (AMD EPYC).", "r²SCAN+rVV10 single point and bands in VASP (4 atoms): 161 s on 16 vCPUs (AMD EPYC).", "r²SCAN+rVV10 relaxation in VASP, 3 runs (4 atoms): 421 to 1,283 s each on 16 vCPUs (AMD EPYC).", "r²SCAN+rVV10 elastic band in VASP, 2 runs (4 atoms): 625 to 1,560 s each on 32 vCPUs (AMD EPYC).", "r²SCAN+rVV10 Berry phases in VASP (4 atoms): 393 s on 16 vCPUs (Intel Xeon).", "r²SCAN relaxation in VASP, 9 runs (4 atoms): 111 to 885 s each on 8 vCPUs (AMD EPYC).", "r²SCAN single point and bands in VASP (4 atoms): 155 s on 16 vCPUs (AMD EPYC).", "r²SCAN relaxation in VASP, 2 runs (4 atoms): 462 to 557 s each on 16 vCPUs (AMD EPYC).", "r²SCAN elastic band in VASP, 2 runs (4 atoms): 301 to 1,841 s each on 32 vCPUs (AMD EPYC).", "r²SCAN Berry phases in VASP (4 atoms): 325 s on 16 vCPUs (AMD EPYC).", "PBEsol relaxation in VASP, 11 runs (4 atoms): 66 to 659 s each on 8 vCPUs (AMD EPYC, Intel Xeon).", "PBEsol single point and bands in VASP (4 atoms): 69 s on 16 vCPUs (AMD EPYC).", "PBEsol single point and bands with spin–orbit coupling in VASP (4 atoms): 208 s on 32 vCPUs (AMD EPYC).", "PBEsol elastic band in VASP (4 atoms): 1,468 s on 32 vCPUs (AMD EPYC).", "PBEsol Berry phases in VASP (4 atoms): 229 s on 16 vCPUs (AMD EPYC).", "PBEsol single points in VASP, 17 runs (4 atoms): 58 to 199 s each on 16 vCPUs (AMD EPYC, Intel Xeon).", "PBEsol single points in VASP (4 atoms): 54 s on 8 vCPUs (Intel Xeon).", "LDA relaxation in VASP, 11 runs (4 atoms): 39 to 745 s each on 8 vCPUs (AMD EPYC, Intel Xeon).", "LDA single point and bands in VASP (4 atoms): 60 s on 16 vCPUs (AMD EPYC).", "LDA elastic band in VASP (4 atoms): 1,277 s on 32 vCPUs (AMD EPYC).", "LDA Berry phases in VASP (4 atoms): 213 s on 16 vCPUs (AMD EPYC).", "LDA single points in VASP, 17 runs (4 atoms): 66 to 307 s each on 16 vCPUs (AMD EPYC, Intel Xeon).", "LDA single points in VASP (4 atoms): 53 s on 8 vCPUs (Intel Xeon).", "HSE06 single point in VASP, 3 runs (4 atoms): 788 to 1,791 s each on 32 vCPUs (AMD EPYC, Intel Xeon).", "r²SCAN+rVV10 single points with spin in VASP, 2 runs (4 atoms): 333 to 494 s each on 8 vCPUs (AMD EPYC, Intel Xeon).", "HSE06 Berry phases in VASP (4 atoms): 1,417 s on 16 vCPUs (AMD EPYC).", "a search for other forms with the learned potential PET-MAD (16 atoms): 55 s on 16 vCPUs (AMD EPYC).", "r²SCAN+rVV10 relaxation in VASP, 2 runs (16 atoms): 671 to 1,280 s each on 32 vCPUs (AMD EPYC).", "r²SCAN+rVV10 single points in VASP (16 atoms): 215 s on 16 vCPUs (AMD EPYC)."]}